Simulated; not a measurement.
{"formula": "V2O2F3", "space_group": "P-1", "property": "infrared spectrum", "method": {"name": "r²SCAN+U (U = 1 eV on V), from the harmonic vibrations at Γ and the Born charges, with those charges from Berry phases, and with the electronic permittivity in HSE06", "program": "dft", "known_error": "In our tests of r²SCAN on 200 measured infrared and Raman lines of 41 crystals, half of the frequencies were within 1.6% and nine in ten within 7%, soft ones worst, but no intensity was compared with a measurement; none of those tests was on a magnet."}, "notes": ["In our tests HSE06's electronic permittivity was 5% below the measured one in MnO, and 7 to 25% below PBEsol+U's in four oxides.", "By symmetry, the optical modes are 21Ag, seen in Raman spectra alone; and 18Au, seen in infrared spectra alone.", "Only a few kinds of bond are examined in naming a mode's motion, so it may also stretch others.", "The magnetic order has less symmetry than the atoms, and the modes are averaged over its domains, so any splitting that it causes is left out.", "The lines are at their harmonic, transverse frequencies. Stability away from Γ wasn't calculated. Intensities are areas, averaged over directions and for a mole of the formula as it's written. A relative one has the largest as 100, and is null where symmetry forbids the line. Only the main shares of the kinetic energy are given.", "The remaining notes are on the crystal's structure and ground state.", "In our tests on five chlorides and bromides, the gap in r²SCAN with a U was up to 1.5 eV too narrow. We have tested no fluoride, whose gap may be several eV too narrow.", "r²SCAN+U can choose the wrong magnetic order, or give one to a crystal that really has none.", "With a U, an order of the d orbitals can distort a crystal far more than it really does."], "values": {"infrared_active_lines": 18, "strongest_line_cm-1": 535, "its_intensity_km_per_mol": 1444, "total_intensity_km_per_mol": 6509, "highest_polar_longitudinal_frequency_cm-1": 861, "lines": [{"frequency_cm-1": 137, "symmetry": "Ag", "relative_intensity": null, "raman_active": true, "kinetic_energy": "F 82%"}, {"frequency_cm-1": 151, "symmetry": "Au", "relative_intensity": 2, "raman_active": false, "kinetic_energy": "F 94%"}, {"frequency_cm-1": 180, "symmetry": "Ag", "relative_intensity": null, "raman_active": true, "kinetic_energy": "V 60%, F 22%, O 18%"}, {"frequency_cm-1": 188, "symmetry": "Ag", "relative_intensity": null, "raman_active": true, "kinetic_energy": "V 61%, F 30%"}, {"frequency_cm-1": 193, "symmetry": "Au", "relative_intensity": 10, "raman_active": false, "kinetic_energy": "F 69%, V 26%"}, {"frequency_cm-1": 198, "symmetry": "Ag", "relative_intensity": null, "raman_active": true, "kinetic_energy": "V 46%, F 35%, O 19%"}, {"frequency_cm-1": 208, "symmetry": "Ag", "relative_intensity": null, "raman_active": true, "kinetic_energy": "F 63%, V 30%"}, {"frequency_cm-1": 212, "symmetry": "Au", "relative_intensity": 14, "raman_active": false, "kinetic_energy": "F 59%, V 35%"}, {"frequency_cm-1": 214, "symmetry": "Ag", "relative_intensity": null, "raman_active": true, "kinetic_energy": "V 40%, F 32%, O 28%"}, {"frequency_cm-1": 221, "symmetry": "Au", "relative_intensity": 2, "raman_active": false, "kinetic_energy": "F 81%"}, {"frequency_cm-1": 237, "symmetry": "Ag", "relative_intensity": null, "raman_active": true, "kinetic_energy": "F 72%, V 26%"}, {"frequency_cm-1": 252, "symmetry": "Ag", "relative_intensity": null, "raman_active": true, "kinetic_energy": "F 70%, V 24%"}, {"frequency_cm-1": 252, "symmetry": "Au", "relative_intensity": 7, "raman_active": false, "kinetic_energy": "F 70%, V 15%"}, {"frequency_cm-1": 287, "symmetry": "Ag", "relative_intensity": null, "raman_active": true, "kinetic_energy": "F 75%, V 16%"}, {"frequency_cm-1": 288, "symmetry": "Au", "relative_intensity": 17, "raman_active": false, "kinetic_energy": "V 40%, O 34%, F 26%"}, {"frequency_cm-1": 293, "symmetry": "Au", "relative_intensity": 5, "raman_active": false, "kinetic_energy": "F 62%, V 31%"}, {"frequency_cm-1": 316, "symmetry": "Ag", "relative_intensity": null, "raman_active": true, "kinetic_energy": "F 49%, O 36%"}, {"frequency_cm-1": 334, "symmetry": "Au", "relative_intensity": 41, "raman_active": false, "kinetic_energy": "O 67%, V 27%"}, {"frequency_cm-1": 355, "symmetry": "Ag", "relative_intensity": null, "raman_active": true, "kinetic_energy": "F 48%, V 32%, O 20%"}, {"frequency_cm-1": 369, "symmetry": "Ag", "relative_intensity": null, "raman_active": true, "kinetic_energy": "O 71%, F 21%", "motion": "stretches V–O"}, {"frequency_cm-1": 373, "symmetry": "Au", "relative_intensity": 3, "raman_active": false, "kinetic_energy": "V 59%, F 25%, O 17%"}, {"frequency_cm-1": 380, "symmetry": "Au", "relative_intensity": 9, "raman_active": false, "kinetic_energy": "O 42%, F 40%, V 18%"}, {"frequency_cm-1": 394, "symmetry": "Ag", "relative_intensity": null, "raman_active": true, "kinetic_energy": "O 37%, V 33%, F 30%"}, {"frequency_cm-1": 406, "symmetry": "Ag", "relative_intensity": null, "raman_active": true, "kinetic_energy": "O 47%, F 33%, V 20%"}, {"frequency_cm-1": 417, "symmetry": "Au", "relative_intensity": 3, "raman_active": false, "kinetic_energy": "V 61%, F 26%"}, {"frequency_cm-1": 424, "symmetry": "Au", "relative_intensity": 16, "raman_active": false, "kinetic_energy": "F 45%, O 39%, V 16%"}, {"frequency_cm-1": 433, "symmetry": "Ag", "relative_intensity": null, "raman_active": true, "kinetic_energy": "F 63%, V 33%"}, {"frequency_cm-1": 461, "symmetry": "Ag", "relative_intensity": null, "raman_active": true, "kinetic_energy": "F 65%, V 29%"}, {"frequency_cm-1": 462, "symmetry": "Au", "relative_intensity": 17, "raman_active": false, "kinetic_energy": "O 42%, F 35%, V 23%"}, {"frequency_cm-1": 469, "symmetry": "Au", "relative_intensity": 63, "raman_active": false, "kinetic_energy": "F 79%"}, {"frequency_cm-1": 478, "symmetry": "Ag", "relative_intensity": null, "raman_active": true, "kinetic_energy": "F 67%, V 23%"}, {"frequency_cm-1": 483, "symmetry": "Au", "relative_intensity": 64, "raman_active": false, "kinetic_energy": "F 66%, V 19%"}, {"frequency_cm-1": 486, "symmetry": "Ag", "relative_intensity": null, "raman_active": true, "kinetic_energy": "O 43%, V 41%, F 16%", "motion": "stretches V–O"}, {"frequency_cm-1": 527, "symmetry": "Ag", "relative_intensity": null, "raman_active": true, "kinetic_energy": "O 57%, V 28%, F 15%", "motion": "stretches V–O"}, {"frequency_cm-1": 535, "symmetry": "Au", "relative_intensity": 100, "raman_active": false, "kinetic_energy": "O 62%, V 24%", "motion": "stretches V–O"}, {"frequency_cm-1": 580, "symmetry": "Au", "relative_intensity": 25, "raman_active": false, "kinetic_energy": "O 83%", "motion": "stretches V–O"}, {"frequency_cm-1": 623, "symmetry": "Ag", "relative_intensity": null, "raman_active": true, "kinetic_energy": "O 85%", "motion": "stretches V–O"}, {"frequency_cm-1": 655, "symmetry": "Au", "relative_intensity": 52, "raman_active": false, "kinetic_energy": "O 82%", "motion": "stretches V–O"}, {"frequency_cm-1": 719, "symmetry": "Ag", "relative_intensity": null, "raman_active": true, "kinetic_energy": "O 84%", "motion": "stretches V–O"}]}, "structure": {"cell": {"a": 4.674, "b": 5.355, "c": 6.579, "alpha": 102.29, "beta": 109.56, "gamma": 90.17}, "sites": [["V", "2i", 0.0643, 0.2159, 0.1902], ["V", "2i", 0.3929, 0.2809, 0.7957], ["O", "2i", 0.1298, 0.1216, 0.9091], ["O", "2i", 0.2635, 0.6239, 0.9031], ["F", "2i", 0.0907, 0.241, 0.4927], ["F", "2i", 0.3359, 0.5304, 0.2997], ["F", "2i", 0.4531, 0.0405, 0.2932]], "relaxed_in": "r²SCAN+U (U = 1 eV on V)", "starting_structure": "a guess, made by putting other elements into another crystal's structure, and relaxing or resizing it with learned potentials"}, "ground_state": {"method": "r²SCAN+U", "program": "dft", "energy_above_hull_meV_per_atom": 8, "magnetic_order": "ferromagnetic"}, "notes_on_the_results": {"notes": ["The Born charges, as means over directions and each element's atoms, are 4.19 for V, −2.12 for O and −1.38 for F. A line's dipole needn't follow from the mean Born charges, since their principal values run from 2.66 to 6.31 for V, from −5.52 to −0.45 for O and from −3.21 to −0.42 for F.", "The remaining notes are on the crystal's structure and ground state.", "The crystal's relaxation began in space group C2/c with 14 atoms in the primitive cell, and didn't keep that symmetry."]}, "run_times": {"this_property": ["r²SCAN+U finite-difference Γ-point phonons with their ground state (14 atoms, 280 k-points, spin-polarised): 59 min on 16 vCPUs (AMD EPYC).", "r²SCAN+U single point with Berry-phase polarisation, 85 runs (14 atoms, 336 k-points, spin-polarised): 28 s to 2.4 min each on 16 vCPUs, summing to 84 min.", "HSE06 single point (14 atoms, 48 k-points, spin-polarised): 12 min on 16 vCPUs (AMD EPYC).", "HSE06 DFPT permittivity and Born charges with their ground state (14 atoms, 48 k-points, further k-points of its own for the field's response, spin-polarised): 4.6 min on 32 vCPUs (AMD EPYC).", "Together these used 44 vCPU-hours."]}}